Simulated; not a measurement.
{"formula": "Ag2WO4", "space_group": "Pnnm", "property": "the optical frequencies, with the atoms that move in each", "method": {"name": "lattice dynamics at Γ, starting from the crystal as relaxed in HSE06+D3", "program": "our DFT code", "run_in": "HSE06+D3", "as_run": ["Our DFT code calculated the vibrations at Γ by perturbation theory in HSE06+D3, for the relaxed crystal. The force constants come from a coarser k-mesh than usual, and are corrected by the change that r²SCAN shows between the two."], "in_general": "The harmonic frequencies at the zone centre of the primitive cell are calculated in the ground state's own method and magnetic order, for a metal or an insulator. They leave out the longitudinal shift, anharmonicity and the rest of the zone, so they can't show that a crystal is stable. Against 15 or more crystals' measurements, r²SCAN's and HSE06's highest frequency was typically 2 or 3% off, more if soft. Our DFT code gives the force constants, or VASP the forces on displaced atoms, from which our own scripts take them. The scripts impose the crystal's symmetry and the acoustic sum rule, and find the modes."}, "notes": ["Our DFT code calculated the vibrations at Γ by perturbation theory in HSE06+D3, for the relaxed crystal. The force constants come from a coarser k-mesh than usual, and are corrected by the change that r²SCAN shows between the two."], "caution": "Some of these results are doubtful; see the notes after them.", "structure": {"cell": {"a": 6.029, "b": 10.316, "c": 12.167}, "sites": [["Ag", "2a", 0, 0, 0], ["Ag", "2c", 0, 0.5, 0], ["Ag", "4e", 0, 0, 0.2994], ["Ag", "8h", 0.0063, 0.2448, 0.1627], ["W", "4f", 0, 0.5, 0.357], ["W", "4g", 0.4957, 0.7336, 0], ["O", "4g", 0.279, 0.3774, 0], ["O", "4g", 0.3407, 0.9152, 0], ["O", "8h", 0.1718, 0.1801, 0.3879], ["O", "8h", 0.175, 0.647, 0.3909], ["O", "8h", 0.187, 0.4222, 0.2667]], "relaxed_in": "HSE06+D3", "starting_structure": "a calculated one from the Materials Project"}, "values": {"lowest_optical_vibration_at_Γ_in_cm⁻¹": -38, "highest_vibration_at_Γ_without_the_longitudinal_shift_in_cm⁻¹": 933}, "notes_on_the_results": {"notes": ["Optical vibrations at Γ in cm⁻¹, each with the element that has the largest share of its kinetic energy: 38i (38% O), 18i (41% W), 13 (44% W), 24 (55% Ag), 29 (46% W), 32 (88% Ag), 34 (88% Ag), 35 (93% Ag), 38 (91% Ag), 38 (97% Ag), 39 (60% Ag), 43 (95% Ag), 44 (80% Ag), 44 (95% Ag), 46 (91% Ag), 48 (100% Ag), 48 (91% Ag), 48 (72% Ag), 49 (84% Ag), 50 (54% Ag), 51 (82% Ag), 51 (98% Ag), 53 (53% Ag), 54 (84% Ag), 58 (73% Ag), 58 (97% Ag), 58 (84% Ag), 60 (88% Ag), 60 (90% Ag), 60 (91% Ag), 61 (82% Ag), 62 (82% Ag), 64 (54% Ag), 66 (54% Ag), 70 (82% Ag), 71 (85% Ag), 73 (69% Ag), 80 (84% Ag), 82 (75% Ag), 83 (51% W), 85 (89% Ag), 88 (87% Ag), 90 (71% Ag), 98 (73% Ag), 98 (70% Ag), 110 (83% Ag), 115 (63% Ag), 118 (67% Ag), 120 (54% W), 121 (61% O), 121 (71% W), 122 (76% Ag), 123 (43% W), 124 (68% W), 124 (43% W), 125 (75% Ag), 128 (62% Ag), 133 (40% Ag), 138 (49% Ag), 144 (53% Ag), 148 (62% O), 154 (53% Ag), 157 (58% Ag), 157 (70% O), 162 (54% O), 162 (72% O), 164 (69% O), 179 (50% Ag), 179 (54% Ag), 191 (43% W), 194 (75% W), 195 (47% W), 196 (74% W), 197 (51% W), 199 (44% W), 202 (78% O), 206 (73% O), 207 (82% O), 208 (90% O), 208 (60% O), 213 (92% O), 219 (78% O), 223 (72% O), 224 (86% O), 229 (91% O), 230 (44% Ag), 232 (40% Ag), 257 (97% O), 267 (95% O), 273 (92% O), 276 (91% O), 293 (82% O), 303 (93% O), 303 (85% O), 309 (96% O), 315 (99% O), 317 (88% O), 318 (95% O), 329 (88% O), 331 (90% O), 332 (91% O), 341 (88% O), 344 (95% O), 347 (91% O), 348 (89% O), 350 (95% O), 352 (95% O), 359 (95% O), 359 (95% O), 363 (89% O), 370 (93% O), 371 (95% O), 378 (100% O), 386 (91% O), 390 (93% O), 394 (92% O), 400 (94% O), 404 (98% O), 407 (92% O), 409 (95% O), 409 (94% O), 411 (93% O), 420 (94% O), 443 (98% O), 452 (96% O), 452 (97% O), 456 (96% O), 491 (99% O), 492 (100% O), 493 (99% O), 493 (100% O), 523 (99% O), 524 (99% O), 579 (95% O), 584 (95% O), 585 (97% O), 602 (97% O), 608 (94% O), 612 (94% O), 654 (96% O), 661 (94% O), 686 (96% O), 686 (95% O), 692 (95% O), 722 (95% O), 765 (91% O), 769 (91% O), 777 (92% O), 799 (91% O), 805 (92% O), 811 (92% O), 812 (90% O), 812 (91% O), 814 (92% O), 830 (91% O), 832 (90% O), 833 (91% O), 901 (98% O), 905 (98% O), 908 (97% O), 916 (97% O), 928 (98% O), 929 (97% O), 931 (97% O), 933 (96% O). In a polar crystal these are the transverse frequencies.", "An imaginary frequency means that in HSE06+D3 the crystal would distort along that vibration. Moving the atoms along the vibration at 38i cm⁻¹ would lower the space group to P2_1/c.", "By site, the lowest vibration's kinetic energy is 24% Ag3, 17% O5, 17% W2, 15% O3 and 14% W1.", "With an imaginary vibration, no element's frequency in step with its copies is given, nor the root mean square of all."], "on_the_method": {"caveats": ["An imaginary frequency means that in HSE06+D3 the crystal would distort along that vibration."]}}, "run_times": {"this_calculation": ["Our DFT code, HSE06+D3 DFPT Γ-point phonons with their ground state (56 atoms, 8 k-points): 64 min on 32 vCPUs (AMD EPYC).", "Our DFT code, r²SCAN DFPT Γ-point phonons with their ground state, 2 runs (56 atoms): 5.6 min (8 k-points) and 43 min (24 k-points) on 16 vCPUs.", "Together these used 47 vCPU-hours."]}}